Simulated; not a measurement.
{"formula": "KBaPO4", "space_group": "Pnma", "property": "effective masses", "method": {"name": "r²SCAN without spin–orbit coupling or phonons, as the bare bands' conductivity masses, averaged over each edge's carriers at 300 K", "program": "The DFT code and BoltzTraP2 26.3.1", "known_error": "We have no test on bands as narrow as its holes', whose masses depend strongly on the functional, and whose real carriers often hop as small polarons, while in our tests the electrons' masses of 12 semiconductors were 8% off HSE06's."}, "notes": ["A carrier's mass is the harmonic mean over directions.", "The distance to the next band is the least at one k-point, among the states within 0.1 eV of the edge.", "The remaining notes are on the crystal's structure and ground state.", "The gap in r²SCAN is typically 20 to 30% too narrow, by our tests."], "values": {"electron_mass_mₑ": 0.5, "electron_masses_by_direction_mₑ": {"along b": 0.46, "along c": 0.49, "along a": 0.56}, "electron_density_of_states_mass_mₑ": 0.49, "effective_density_of_conduction_states_at_300_K_per_cm3": 8.6e+18, "conduction_bottom_at": "Γ", "distance_to_the_next_conduction_band_eV": 0.87, "hole_mass_mₑ": 5.5, "hole_masses_by_direction_mₑ": {"along c": 4.7, "along b": 5.9, "along a": 6.0}, "hole_density_of_states_mass_mₑ": 9.5, "effective_density_of_valence_states_at_300_K_per_cm3": 7.3e+20, "valence_top_at": "Γ", "distance_to_the_next_valence_band_eV": 0.0}, "structure": {"cell": {"a": 7.713, "b": 5.661, "c": 10.004}, "sites": [["K", "4c", 0.1606, 0.25, 0.0853], ["Ba", "4c", 0.4902, 0.25, 0.8062], ["P", "4c", 0.2362, 0.25, 0.4178], ["O", "4c", 0.0354, 0.25, 0.4152], ["O", "4c", 0.3016, 0.25, 0.5645], ["O", "8d", 0.1966, 0.5261, 0.8467]], "relaxed_in": "r²SCAN", "starting_structure": "a measured one from the Crystallography Open Database"}, "ground_state": {"method": "r²SCAN", "program": "dft", "energy_above_hull_meV_per_atom": 0, "magnetic_order": "none"}, "run_times": {"this_property": ["r²SCAN single point with band energies, 6 runs (28 atoms, 24 k-points): from 11 s (bands at 30 k-points) to 38 s (bands at 320 k-points) on 16 vCPUs (AMD EPYC), summing to 2.1 min.", "r²SCAN single point with band energies (28 atoms, 24 k-points, bands at 1 k-point): 17 s on 4 vCPUs (AMD EPYC).", "BoltzTraP2, band interpolation and Boltzmann transport (28 atoms, 13 bands, 406 irreducible k-points): 17 s on 4 vCPUs (AMD EPYC).", "Together these used 36 vCPU-minutes."]}}